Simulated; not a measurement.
{"formula": "SrPdSnSi2", "space_group": "I4mm", "property": "electric field gradients and quadrupole couplings", "method": {"name": "r²SCAN", "program": "dft", "known_error": "In our tests on 74 crystals, 83 quadrupole couplings of various elements lay typically 10% from the measured ones, and within 25% four times in five, though small ones can be far off."}, "notes": ["Spin–orbit coupling is left out, which can move the gradients at and beside Sn. In our tests it moved some heavy elements' by next to nothing, and Bi's in Bi₂Se₃ by over half."], "caution": "Some of these results are doubtful; see the notes after them.", "structure": {"cell": {"a": 4.513, "c": 10.477}, "sites": [["Sr", "2a", 0, 0, 0], ["Pd", "2a", 0, 0, 0.3454], ["Sn", "2a", 0, 0, 0.6026], ["Si", "4b", 0, 0.5, 0.2547]], "relaxed_in": "r²SCAN", "starting_structure": "a calculated one from the Open Quantum Materials Database"}, "values": {"sites": null}, "ground_state": {"method": "r²SCAN", "program": "dft", "energy_above_hull_meV_per_atom": 91, "magnetic_order": "none"}, "notes_on_the_results": {"notes": ["The gradients are for atoms at rest. Vzz is the tensor's principal value of largest size, in 10²¹ V/m², and η its asymmetry. C_Q is the size of eQVzz/h, for ¹⁰⁵Pd, which has spin 5/2 and Q = +660 mb (Stone, IAEA, INDC(NDS)-0833, 2021). None is given as a value, since a gradient at Pd didn't settle.", "The gradient at Pd didn't settle, since its Vzz of about +0.14 changes by 0.06 on a coarser mesh of k-points.", "Vzz at other sites: Sr +1.01, Sn −7.67, Si +4.17.", "At another element's site that isn't called unsure, a coarser mesh of k-points may change the gradient by up to a quarter, or by 0.04 × 10²¹ V/m² where it is small."]}, "run_times": {"this_property": ["r²SCAN single point with electric field gradients, 2 runs (5 atoms): 17 s (1,728 k-points) and 32 s (3,888 k-points) on 4 vCPUs (AMD EPYC)."]}}